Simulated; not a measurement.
{"formula": "Sr2Ti6O11N2", "space_group": "Cm", "property": "effective masses", "method": {"name": "r²SCAN without spin–orbit coupling or phonons, as the bare bands' conductivity masses, averaged over each edge's carriers at 300 K", "program": "The DFT code and BoltzTraP2 26.3.1"}, "notes": ["A carrier's mass is the harmonic mean over directions.", "The distance to the next band is the least at one k-point, among the states within 0.1 eV of the edge.", "A density-of-states mass gives the effective density of states at 300 K, and can lie under the conductivity mass where a band isn't parabolic.", "Values are capped at 50 mₑ. A heavier mass is only rough, and the interpolation's noise can make it far too light.", "Coordinates of k are in the reciprocal axes of the conventional cell.", "The remaining notes are on the crystal's structure and ground state.", "The gap in r²SCAN is typically 20 to 30% too narrow, by our tests."], "caution": "Some of these results are doubtful; see the notes after them.", "structure": {"cell": {"a": 15.09, "b": 3.804, "c": 9.232, "beta": 97.84}, "sites": [["Sr", "2a", 0, 0, 0], ["Sr", "2a", 0.0973, 0, 0.5472], ["Ti", "2a", 0.306, 0, 0.9872], ["Ti", "2a", 0.3886, 0, 0.3228], ["Ti", "2a", 0.4341, 0, 0.6767], ["Ti", "2a", 0.6653, 0, 0.8557], ["Ti", "2a", 0.7186, 0, 0.2009], ["Ti", "2a", 0.7861, 0, 0.5291], ["O", "2a", 0.254, 0, 0.1914], ["O", "2a", 0.3078, 0, 0.5144], ["O", "2a", 0.3906, 0, 0.8605], ["O", "2a", 0.4324, 0, 0.154], ["O", "2a", 0.4827, 0, 0.468], ["O", "2a", 0.6211, 0, 0.0627], ["O", "2a", 0.6782, 0, 0.3776], ["O", "2a", 0.7126, 0, 0.6633], ["O", "2a", 0.7978, 0, 0.0189], ["O", "2a", 0.8502, 0, 0.3335], ["O", "2a", 0.9074, 0, 0.645], ["N", "2a", 0.1949, 0, 0.8733], ["N", "2a", 0.5496, 0, 0.7603]], "relaxed_in": "r²SCAN", "starting_structure": "a calculated one from the Materials Project"}, "values": {"electron_mass_mₑ": 3.9, "electron_masses_by_direction_mₑ": {"along b": 1.4, "at 2° from c": 35, "at 2° from the normal to the bc plane": "over 50"}, "electron_density_of_states_mass_mₑ": 7.4, "effective_density_of_conduction_states_at_300_K_per_cm3": 5.1e+20, "conduction_bottom_at": "zone-boundary point k = (1, 0, −0.5)", "distance_to_the_next_conduction_band_eV": 0.12, "hole_mass_mₑ": 7.8, "hole_masses_by_direction_mₑ": {"along b": 3.1, "at 24° from [10−1]": 19, "at 3° from [101]": "over 50"}, "hole_density_of_states_mass_mₑ": 6.8, "effective_density_of_valence_states_at_300_K_per_cm3": 4.4e+20, "valence_top_at": "Γ", "distance_to_the_next_valence_band_eV": 0.24}, "ground_state": {"method": "r²SCAN", "program": "dft", "energy_above_hull_meV_per_atom": 41, "magnetic_order": "none"}, "notes_on_the_results": {"notes": ["Electrons, whose edge lies at the zone-boundary point k = (1, 0, −0.5): 1.36 mₑ along b, 34.9 at 2° from c and 160 at 2° from the normal to the bc plane, with a harmonic mean of 3.89. Their density-of-states mass, with all bands and valleys, is 7.42 mₑ. At the edge's own wavevector, the next band lies 0.21 eV higher. Among the states within 0.1 eV of the edge, that vertical distance falls to about 0.12 eV.", "Holes, whose edge lies at Γ: 3.13 mₑ along b, 19.0 at 24° from [10−1] and 98 at 3° from [101], with a harmonic mean of 7.84. Their density-of-states mass, with all bands and valleys, is 6.75 mₑ. At the edge's own wavevector, the next band lies 0.40 eV lower. Among the states within 0.1 eV of the edge, that vertical distance falls to about 0.24 eV."], "on_the_method": {"known_error": "We have no test on bands as narrow as its electrons' and holes', whose masses depend strongly on the functional, and whose real carriers often hop as small polarons."}}, "run_times": {"this_property": ["r²SCAN single point with band energies, 4 runs (21 atoms, 40 k-points): from 18 s (bands at 69 k-points) to 46 s (bands at 320 k-points) on 16 vCPUs (AMD EPYC), summing to 2.3 min.", "r²SCAN single point with band energies (21 atoms, 40 k-points, bands at 1 k-point): 20 s on 4 vCPUs (AMD EPYC).", "BoltzTraP2, band interpolation and Boltzmann transport (21 atoms, 7 bands, 331 irreducible k-points): 4 s on 4 vCPUs (AMD EPYC).", "Together these used 39 vCPU-minutes."]}}